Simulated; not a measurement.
{"formula": "SrAu2Zn5", "space_group": "Immm", "property": "relaxed structure and formation energy", "method": {"name": "r²SCAN", "program": "our DFT code", "known_error": "On alloys and other crystals with few anions or none in our tests, it missed measured formation enthalpies by 0.05 eV per atom and volumes by 1.5% on average. Its competing phases and elements may have used any of our builds. Put on one zero, their energies agreed within 0.13 meV per atom in nine of ten, but about one magnetic run in fifty ended in another state."}, "notes": ["A learned potential took the relaxation's first steps, and DFT finished it. No distortion of lower symmetry was looked for, except any that an order of spins or orbitals brings, so the crystal may be unstable against one.", "The values with spin–orbit coupling rest on a further run, with no atom moved. All the others leave it out. In our tests on six compounds, our DFT code and VASP differed by 0.01 eV per atom on average in the coupling's effect on the formation energy.", "The hull is built from a list of measured and predicted phases of these elements, in the same method. Most of those were relaxed by a learned potential and then loosely by DFT, which in a few left the potential's cell as it was.", "In our tests the cohesive energies of 22 transition metals missed by 0.4 eV per atom on average, and a compound carries its elements' errors in proportion.", "The states at the Fermi level are averaged over about 0.1 eV.", "A label such as Zn1 counts that element's sites, in the structure's order.", "The formation energy is relative to fcc Sr (ferromagnetic in r²SCAN, unlike the real metal; the moments lower that metal by about 8 meV per Sr atom), fcc Au and hcp Zn.", "Our list of phases has no other structure of this formula, so none was compared."], "structure": {"cell": {"a": 4.101, "b": 7.297, "c": 10.159}, "sites": [["Sr", "2a", 0, 0, 0], ["Au", "4j", 0.5, 0, 0.2494], ["Zn", "2d", 0.5, 0, 0.5], ["Zn", "8l", 0, 0.1834, 0.3644]], "relaxed_in": "r²SCAN", "before_relaxation": {"source": "a calculated one from the Alexandria database", "space_group": "Immm", "cell": {"a": 4.176, "b": 7.456, "c": 10.172}, "sites": [["Sr", "2a", 0, 0, 0], ["Au", "4j", 0.5, 0, 0.2464], ["Zn", "2d", 0.5, 0, 0.5], ["Zn", "8l", 0, 0.1828, 0.3635]]}}, "values": {"formation_energy_eV_per_atom": -0.338, "energy_above_hull_meV_per_atom": 59, "cohesive_energy_eV_per_atom": 2.34, "band_gap_eV": 0.0, "states_at_fermi_level_per_eV_per_atom": 0.38, "unenhanced_sommerfeld_coefficient_mJ_per_K2_per_mol_of_atoms": 0.9, "density_g_per_cm3": 8.83, "volume_Å3_per_atom": 19.0, "magnetic_order": "none", "formation_energy_with_spin_orbit_eV_per_atom": -0.349, "band_gap_with_spin_orbit_eV": 0.0, "states_at_fermi_level_with_spin_orbit_per_eV_per_atom": 0.37, "dimensions_of_bonding": 3, "is_polar": false, "nearest_neighbours_Å": {"Au–Zn": 2.55, "Sr–Au": 3.26}, "neighbours": {"Sr": "4 Au at 3.26 Å and 10 Zn (8 at 3.38 and 2 at 3.65 Å)", "Au": "7 Zn (1 at 2.55, 2 at 2.58 and 4 at 2.71 Å) and 2 Sr at 3.26 Å", "Zn1": "2 Au at 2.55 Å (180° apart), 8 Zn at 2.81 Å and 2 Sr at 3.65 Å", "Zn2": "3 Au (1 at 2.58 and 2 at 2.71 Å), 6 Zn (4 at 2.68 to 2.81 and 2 at 3.25 Å) and 2 Sr at 3.38 Å"}, "lowest_mixture_of_other_formulas": [{"formula": "SrAu2Zn2", "space_group": "I4/mmm", "share_of_atoms": 0.414, "formation_energy_eV_per_atom": -0.558, "structure_is_from": "OQMD"}, {"formula": "SrAu4Zn9", "space_group": "I4/mcm", "share_of_atoms": 0.296, "formation_energy_eV_per_atom": -0.346, "structure_is_by_analogy": true}, {"formula": "Sr4Zn51", "space_group": "R-3", "share_of_atoms": 0.29, "formation_energy_eV_per_atom": -0.219, "structure_is_from": "the Materials Project"}], "energy_above_that_mixture_meV_per_atom": 59}, "notes_on_the_results": {"notes": ["No lower state came from starting with parallel spins."]}, "run_times": {"relaxation_and_ground_state": ["The learned potential PET-MAD, first guess at the structure, which DFT may not use (8 atoms): 15 s on 4 vCPUs (AMD EPYC).", "Our DFT code, r²SCAN single point, 5 runs (8 atoms): from 11 s (72 k-points, spin-polarised) to 31 s (576 k-points) on 4 vCPUs, summing to 98 s.", "Our DFT code, r²SCAN relaxation, 2 runs (8 atoms): 9 s (288 k-points, 6 steps) and 14 s (576 k-points, 5 steps) on 16 vCPUs (AMD EPYC).", "Our DFT code, r²SCAN single point with band energies (8 atoms, 288 k-points, bands at 244 k-points): 11 s on 16 vCPUs (AMD EPYC).", "Our DFT code, r²SCAN single point with density of states (8 atoms, 135 k-points, 1,080-point k-mesh for the density of states): 39 s on 4 vCPUs (Intel Xeon).", "Our DFT code, r²SCAN+SOC single point with density of states (8 atoms, 135 k-points, 1,080-point k-mesh for the density of states): 26 s on 16 vCPUs (AMD EPYC).", "Together these used 26 vCPU-minutes."]}}